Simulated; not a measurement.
{"formula": "Na3AsSO3·7H2O", "space_group": "P2_1", "property": "band gap", "method": {"name": "HSE06, without phonons or spin–orbit coupling, but for the values that name the coupling", "program": "dft", "known_error": "In our tests on crystals other than halides to which it gave 4 to 6 eV, HSE06 missed 14 measured band gaps by 0.4 eV on average, nearly always too narrow, and 28 edges of absorption by as much, either way."}, "values": {"band_gap_eV": 5.1, "gap_type": "direct", "valence_top_at": "Γ", "conduction_bottom_at": "Γ", "least_direct_gap_eV": 5.1, "band_gap_with_spin_orbit_eV": 5.09}, "structure": {"cell": {"a": 6.643, "b": 12.646, "c": 6.913, "beta": 91.45}, "sites": [["Na", "2a", 0.2321, 0, 0.2083], ["Na", "2a", 0.2119, 0.9032, 0.6644], ["Na", "2a", 0.2155, 0.2621, 0.3341], ["H", "2a", 0.0008, 0.3095, 0.6838], ["H", "2a", 0.1216, 0.4144, 0.6528], ["H", "2a", 0.1858, 0.6874, 0.5986], ["H", "2a", 0.1747, 0.1177, 0.6173], ["H", "2a", 0.1909, 0.7022, 0.8253], ["H", "2a", 0.1949, 0.1744, 0.9519], ["H", "2a", 0.3463, 0.5438, 0.5939], ["H", "2a", 0.3164, 0.5141, 0.8168], ["H", "2a", 0.3651, 0.8163, 0.0051], ["H", "2a", 0.4041, 0.098, 0.5693], ["H", "2a", 0.4356, 0.7569, 0.4443], ["H", "2a", 0.4263, 0.1676, 0.0139], ["H", "2a", 0.5365, 0.8688, 0.4019], ["H", "2a", 0.4784, 0.4046, 0.0465], ["As", "2a", 0.1986, 0.6209, 0.2028], ["O", "2a", -0.0071, 0.3807, 0.6227], ["O", "2a", 0.0221, 0.1848, 0.7595], ["O", "2a", 0.1149, 0.7207, 0.7049], ["O", "2a", 0.2655, 0.0802, 0.5275], ["O", "2a", 0.2884, 0.1637, 0.0633], ["O", "2a", 0.3265, 0.6855, 0.0299], ["O", "2a", 0.3382, 0.6307, 0.4131], ["O", "2a", 0.3787, 0.8922, -0.0275], ["O", "2a", 0.3704, 0.4894, 0.6954], ["O", "2a", 0.4928, 0.8215, 0.5038], ["S", "2a", 0.1437, 0.4616, 0.11]], "relaxed_in": "r²SCAN", "starting_structure": "a calculated one from the Materials Project"}, "ground_state": {"method": "r²SCAN", "program": "dft", "energy_above_hull_meV_per_atom": 0, "band_gap_eV": 4.2, "magnetic_order": "none"}, "notes_on_the_results": {"notes": ["The gap with spin–orbit coupling is HSE06's, less the 0.01 eV that the coupling takes from the gap in r²SCAN on this structure."]}, "run_times": {"this_property": ["HSE06 single point with band energies (58 atoms, 8 k-points, bands at 4 k-points): 33 s on 16 vCPUs (AMD EPYC).", "r²SCAN+SOC single point with band energies (58 atoms, 16 k-points, with a search for the band edges over many further k-points): 3.4 min on 16 vCPUs (AMD EPYC).", "Together these used 63 vCPU-minutes.", "Of these, the runs added for a study of the band edges with spin–orbit coupling (methods run: r²SCAN+SOC) used 54 vCPU-minutes.", "A calculation may also rest on runs that weren't added for it."]}}